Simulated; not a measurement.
{"formula": "NaTbS2", "space_group": "R-3m", "property": "band gap", "method": {"name": "HSE06, without phonons or spin–orbit coupling", "program": "our DFT code", "known_error": "In our tests on six semiconductors with 4f electrons in the core, HSE06's gap was narrower than the measured one, mostly an edge of absorption, by 0.35 eV on average and by up to 0.6."}, "notes": ["Real 4f levels can lie within the gap, and absorb light below it.", "Coordinates of k are in the reciprocal axes of the conventional cell.", "The remaining notes are on the crystal's structure and ground state.", "Tb is calculated as trivalent, with its 4f electrons held in the core, so their moment and levels are left out. Its PAW file is pslibrary's, regenerated with an added f projector that was set by agreement with VASP."], "caution": "The crystal's structure or ground state is in some doubt; see the notes after the results.", "values": {"band_gap_eV": 3.17, "gap_type": "indirect", "valence_top_at": "Γ", "conduction_bottom_at": "zone-boundary point k = (0, 0.5, 1)", "least_direct_gap_eV": 4.03, "least_direct_gap_at": "zone-boundary point k = (0, 0.5, 1)"}, "structure": {"cell": {"a": 3.99, "c": 19.867}, "sites": [["Na", "3a", 0, 0, 0], ["Tb", "3b", 0, 0, 0.5], ["S", "6c", 0, 0, 0.2431]], "relaxed_in": "r²SCAN", "starting_structure": "a calculated one from the Materials Project"}, "ground_state": {"method": "r²SCAN", "program": "our DFT code", "energy_above_hull_meV_per_atom": 0, "band_gap_eV": 2.63, "magnetic_order_without_4f_moments": "none"}, "notes_on_the_results": {"notes": ["The remaining notes are on the crystal's structure and ground state.", "Learned potentials relaxed some other structures of this formula and put them higher, and DFT didn't calculate them, so one may still be lower."]}, "run_times": {"this_property": ["Our DFT code, HSE06 single point with band energies (4 atoms, 108 k-points, bands at 2 k-points): 16 s on 16 vCPUs (AMD EPYC)."]}}